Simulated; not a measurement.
{"material": "amorphous BeO on GaN", "family": "amorphous insulators on GaN and silicon carbide", "design": {"channel": "GaN", "host": "Be", "guest": null, "share": 0.4, "nitrogen": 0}, "what": "one periodic stack of amorphous BeO and GaN(0001), with two interfaces", "formula": "Be80Ga120H18N120O89", "method": "Quenched from the melt with the learned potential PET-MAD, and partly relaxed in r²SCAN with the channel's inner planes held. The barriers use this stack's line-up, HSE06 edges for the channel, and dielectric-dependent PBE0 edges for the vibrating glass. The channel is two mirrored halves, whose backs are capped with hydrogen and face each other across a gap.", "check_against_measurements": {"summary": "Barriers for holes were compared with 18 photoemission values from three groups, mostly of simple oxides on GaN. A change of insulator within one group's values was 0.63 eV off, against 1.03 eV for predicting no change, but among the metal oxides alone it was hardly better than predicting no change. Barriers for electrons failed the same check (1.6 eV off, no better than no change), and oxynitrides, the interface's own dipole and the other properties are unchecked.", "properties": {"barrier for holes": {"bar": "missed, with an error in a change of 0.63 eV, where 0.5 was allowed and predicting no change gives 1.03", "least_change_taken_as_resolved": "0.65 eV"}}, "failed": {"barrier for electrons": "an error in a change of 1.63 eV, against a bar of 0.50 and 1.60 for predicting no change"}}, "known_limit": "Against 12 measured cases on GaN and SiC, ten of this method's conduction edges were within about 0.8 eV, as often high as low. MgO's was about 3 eV too low, and that of an oxide of Al and Ti 1.5 eV too high. So a change in the barrier for electrons between insulators was no better than predicting none.", "caveats": ["By our own rule, a cell is partly crystallised if its cations' strongest Bragg peak is over half a perfect crystal's. Glassy ones have 0.15 to 0.4 of it, and some lie between.", "The hybrid's gaps of these glasses can miss those of real films by about 2 eV either way. Silica's is 9.9 eV against a measured 8.9 (Afanas'ev and Stesmans, 2000), and MgO's barriers on GaN are 2.3 eV for holes and 0.1 for electrons, against a measured 1.2 and 2.8 (Supardan and colleagues, 2019)."], "quench_ps": 13.8, "partly_crystallised": false, "strongest_bragg_peak_of_the_cations": 0.22, "barriers_ev": {"electrons": 3.46, "holes": 1.721}, "r2scan_gap_at_one_k_point_ev": 2.283, "largest_force_left_ev_angstrom": 0.047, "structure_from_learned_potential": {"lattice_angstrom": [[9.567, 5.524, 0.0], [-9.567, 5.524, 0.0], [0.0, 0.0, 45.15]], "sites_fractional": [["Ga", 0.0159, 0.4984, 0.6238], ["Ga", 0.1683, 0.8358, 0.6206], ["Ga", 0.0155, 0.0093, 0.622], ["Ga", 0.1732, 0.3359, 0.6212], ["Ga", 0.3397, 0.6811, 0.6237], ["Ga", 0.3449, 0.1738, 0.6173], ["Ga", 0.5059, 0.5052, 0.6246], ["Ga", 0.6779, 0.8374, 0.6185], ["Ga", 0.5024, 0.9938, 0.6161], ["Ga", 0.6715, 0.3381, 0.6186], ["Ga", 0.8383, 0.6687, 0.6233], ["Ga", 0.8433, 0.18, 0.6211], ["N", 0.1729, 0.6724, 0.6075], ["N", 0.3387, 0.0007, 0.6066], ["N", 0.1767, 0.1717, 0.6053], ["N", 0.3412, 0.5108, 0.6104], ["N", 0.5102, 0.8341, 0.6047], ["N", 0.5084, 0.3448, 0.6053], ["N", 0.6724, 0.6654, 0.6075], ["N", 0.8463, 0.0104, 0.6086], ["N", 0.6678, 0.1654, 0.6067], ["N", 0.8475, 0.5057, 0.6091], ["N", 0.0019, 0.8357, 0.6076], ["N", 0.0112, 0.3379, 0.6051], ["Ga", 0.1672, 0.6664, 0.5644], ["Ga", 0.333, 0.9996, 0.5629], ["Ga", 0.1668, 0.1675, 0.5632], ["Ga", 0.3348, 0.5017, 0.5654], ["Ga", 0.5004, 0.8318, 0.5624], ["Ga", 0.5012, 0.3361, 0.5631], ["Ga", 0.6669, 0.6646, 0.5642], ["Ga", 0.8361, 0.0025, 0.5644], ["Ga", 0.6677, 0.167, 0.5632], ["Ga", 0.8371, 0.5023, 0.5649], ["Ga", 0.9995, 0.8334, 0.5643], ["Ga", 0.0019, 0.3347, 0.5633], ["N", 0.0, 0.5, 0.5497], ["N", 0.1667, 0.8333, 0.5497], ["N", 0.0, 0.0, 0.5497], ["N", 0.1667, 0.3333, 0.5497], ["N", 0.3333, 0.6667, 0.5497], ["N", 0.3333, 0.1667, 0.5497], ["N", 0.5, 0.5, 0.5497], ["N", 0.6667, 0.8333, 0.5497], ["N", 0.5, 0.0, 0.5497], ["N", 0.6667, 0.3333, 0.5497], ["N", 0.8333, 0.6667, 0.5497], ["N", 0.8333, 0.1667, 0.5497], ["Ga", 0.0, 0.5, 0.5064], ["Ga", 0.1667, 0.8333, 0.5064], ["Ga", 0.0, 0.0, 0.5064], ["Ga", 0.1667, 0.3333, 0.5064], ["Ga", 0.3333, 0.6667, 0.5064], ["Ga", 0.3333, 0.1667, 0.5064], ["Ga", 0.5, 0.5, 0.5064], ["Ga", 0.6667, 0.8333, 0.5064], ["Ga", 0.5, 0.0, 0.5064], ["Ga", 0.6667, 0.3333, 0.5064], ["Ga", 0.8333, 0.6667, 0.5064], ["Ga", 0.8333, 0.1667, 0.5064], ["N", 0.1667, 0.6667, 0.4922], ["N", 0.3333, 1.0, 0.4922], ["N", 0.1667, 0.1667, 0.4922], ["N", 0.3333, 0.5, 0.4922], ["N", 0.5, 0.8333, 0.4922], ["N", 0.5, 0.3333, 0.4922], ["N", 0.6667, 0.6667, 0.4922], ["N", 0.8333, 1.0, 0.4922], ["N", 0.6667, 0.1667, 0.4922], ["N", 0.8333, 0.5, 0.4922], ["N", 0.0, 0.8333, 0.4922], ["N", 1.0, 0.3333, 0.4922], ["Ga", 0.1667, 0.6667, 0.4489], ["Ga", 0.3333, 1.0, 0.4489], ["Ga", 0.1667, 0.1667, 0.4489], ["Ga", 0.3333, 0.5, 0.4489], ["Ga", 0.5, 0.8333, 0.4489], ["Ga", 0.5, 0.3333, 0.4489], ["Ga", 0.6667, 0.6667, 0.4489], ["Ga", 0.8333, 1.0, 0.4489], ["Ga", 0.6667, 0.1667, 0.4489], ["Ga", 0.8333, 0.5, 0.4489], ["Ga", 0.0, 0.8333, 0.4489], ["Ga", 1.0, 0.3333, 0.4489], ["N", 0.0, 0.5, 0.4347], ["N", 0.1667, 0.8333, 0.4347], ["N", 0.0, 0.0, 0.4347], ["N", 0.1667, 0.3333, 0.4347], ["N", 0.3333, 0.6667, 0.4347], ["N", 0.3333, 0.1667, 0.4347], ["N", 0.5, 0.5, 0.4347], ["N", 0.6667, 0.8333, 0.4347], ["N", 0.5, 0.0, 0.4347], ["N", 0.6667, 0.3333, 0.4347], ["N", 0.8333, 0.6667, 0.4347], ["N", 0.8333, 0.1667, 0.4347], ["Ga", 0.0, 0.5, 0.3913], ["Ga", 0.1667, 0.8333, 0.3913], ["Ga", 0.0, 0.0, 0.3913], ["Ga", 0.1667, 0.3333, 0.3913], ["Ga", 0.3333, 0.6667, 0.3913], ["Ga", 0.3333, 0.1667, 0.3913], ["Ga", 0.5, 0.5, 0.3913], ["Ga", 0.6667, 0.8333, 0.3913], ["Ga", 0.5, 0.0, 0.3913], ["Ga", 0.6667, 0.3333, 0.3913], ["Ga", 0.8333, 0.6667, 0.3913], ["Ga", 0.8333, 0.1667, 0.3913], ["N", 0.1667, 0.6667, 0.3772], ["N", 0.3333, 1.0, 0.3772], ["N", 0.1667, 0.1667, 0.3772], ["N", 0.3333, 0.5, 0.3772], ["N", 0.5, 0.8333, 0.3772], ["N", 0.5, 0.3333, 0.3772], ["N", 0.6667, 0.6667, 0.3772], ["N", 0.8333, 1.0, 0.3772], ["N", 0.6667, 0.1667, 0.3772], ["N", 0.8333, 0.5, 0.3772], ["N", 0.0, 0.8333, 0.3772], ["N", 1.0, 0.3333, 0.3772], ["H", 0.3333, 1.0, 0.3546], ["H", 0.1667, 0.1667, 0.3546], ["H", 0.3333, 0.5, 0.3546], ["H", 0.5, 0.8333, 0.3546], ["H", 0.6667, 0.6667, 0.3546], ["H", 0.6667, 0.1667, 0.3546], ["H", 0.8333, 0.5, 0.3546], ["H", 0.0, 0.8333, 0.3546], ["H", 1.0, 0.3333, 0.3546], ["Ga", 0.9948, 0.5011, 0.0033], ["Ga", 0.1671, 0.8326, 0.999], ["Ga", 0.9908, 0.9911, 0.0021], ["Ga", 0.1623, 0.325, 0.0004], ["Ga", 0.3189, 0.6535, 0.9976], ["Ga", 0.3271, 0.1639, 0.9985], ["Ga", 0.5127, 0.5101, 0.9959], ["Ga", 0.6659, 0.8341, 0.0039], ["Ga", 0.4985, 0.9969, 0.9999], ["Ga", 0.6645, 0.3315, 0.0022], ["Ga", 0.8381, 0.669, 0.0001], ["Ga", 0.8332, 0.1669, 0.0013], ["N", 0.1667, 0.6677, 0.015], ["N", 0.3339, 0.0014, 0.0127], ["N", 0.1629, 0.1601, 0.0151], ["N", 0.3354, 0.4952, 0.0112], ["N", 0.4885, 0.8239, 0.0137], ["N", 0.4947, 0.3343, 0.0118], ["N", 0.6721, 0.6692, 0.0151], ["N", 0.8321, 0.0023, 0.0159], ["N", 0.6636, 0.1619, 0.0151], ["N", 0.8274, 0.4995, 0.0158], ["N", 0.0024, 0.8316, 0.0153], ["N", 0.0009, 0.3351, 0.0149], ["Ga", 0.168, 0.6678, 0.0577], ["Ga", 0.3331, 0.0003, 0.0568], ["Ga", 0.1667, 0.1658, 0.0577], ["Ga", 0.3346, 0.5, 0.0561], ["Ga", 0.4971, 0.8316, 0.0572], ["Ga", 0.4984, 0.3339, 0.0565], ["Ga", 0.6674, 0.666, 0.0578], ["Ga", 0.8338, 0.0009, 0.0585], ["Ga", 0.6663, 0.1656, 0.0579], ["Ga", 0.8325, 0.5005, 0.0583], ["Ga", 0.0005, 0.8327, 0.0578], ["Ga", 0.0005, 0.3335, 0.0579], ["N", 0.0, 0.5, 0.0717], ["N", 0.1667, 0.8333, 0.0717], ["N", 0.0, 0.0, 0.0717], ["N", 0.1667, 0.3333, 0.0717], ["N", 0.3333, 0.6667, 0.0717], ["N", 0.3333, 0.1667, 0.0717], ["N", 0.5, 0.5, 0.0717], ["N", 0.6667, 0.8333, 0.0717], ["N", 0.5, 0.0, 0.0717], ["N", 0.6667, 0.3333, 0.0717], ["N", 0.8333, 0.6667, 0.0717], ["N", 0.8333, 0.1667, 0.0717], ["Ga", 0.0, 0.5, 0.115], ["Ga", 0.1667, 0.8333, 0.115], ["Ga", 0.0, 0.0, 0.115], ["Ga", 0.1667, 0.3333, 0.115], ["Ga", 0.3333, 0.6667, 0.115], ["Ga", 0.3333, 0.1667, 0.115], ["Ga", 0.5, 0.5, 0.115], ["Ga", 0.6667, 0.8333, 0.115], ["Ga", 0.5, 0.0, 0.115], ["Ga", 0.6667, 0.3333, 0.115], ["Ga", 0.8333, 0.6667, 0.115], ["Ga", 0.8333, 0.1667, 0.115], ["N", 0.1667, 0.6667, 0.1292], ["N", 0.3333, 1.0, 0.1292], ["N", 0.1667, 0.1667, 0.1292], ["N", 0.3333, 0.5, 0.1292], ["N", 0.5, 0.8333, 0.1292], ["N", 0.5, 0.3333, 0.1292], ["N", 0.6667, 0.6667, 0.1292], ["N", 0.8333, 1.0, 0.1292], ["N", 0.6667, 0.1667, 0.1292], ["N", 0.8333, 0.5, 0.1292], ["N", 0.0, 0.8333, 0.1292], ["N", 1.0, 0.3333, 0.1292], ["Ga", 0.1667, 0.6667, 0.1726], ["Ga", 0.3333, 1.0, 0.1726], ["Ga", 0.1667, 0.1667, 0.1726], ["Ga", 0.3333, 0.5, 0.1726], ["Ga", 0.5, 0.8333, 0.1726], ["Ga", 0.5, 0.3333, 0.1726], ["Ga", 0.6667, 0.6667, 0.1726], ["Ga", 0.8333, 1.0, 0.1726], ["Ga", 0.6667, 0.1667, 0.1726], ["Ga", 0.8333, 0.5, 0.1726], ["Ga", 0.0, 0.8333, 0.1726], ["Ga", 1.0, 0.3333, 0.1726], ["N", 0.0, 0.5, 0.1867], ["N", 0.1667, 0.8333, 0.1867], ["N", 0.0, 0.0, 0.1867], ["N", 0.1667, 0.3333, 0.1867], ["N", 0.3333, 0.6667, 0.1867], ["N", 0.3333, 0.1667, 0.1867], ["N", 0.5, 0.5, 0.1867], ["N", 0.6667, 0.8333, 0.1867], ["N", 0.5, 0.0, 0.1867], ["N", 0.6667, 0.3333, 0.1867], ["N", 0.8333, 0.6667, 0.1867], ["N", 0.8333, 0.1667, 0.1867], ["Ga", 0.0, 0.5, 0.2301], ["Ga", 0.1667, 0.8333, 0.2301], ["Ga", 0.0, 0.0, 0.2301], ["Ga", 0.1667, 0.3333, 0.2301], ["Ga", 0.3333, 0.6667, 0.2301], ["Ga", 0.3333, 0.1667, 0.2301], ["Ga", 0.5, 0.5, 0.2301], ["Ga", 0.6667, 0.8333, 0.2301], ["Ga", 0.5, 0.0, 0.2301], ["Ga", 0.6667, 0.3333, 0.2301], ["Ga", 0.8333, 0.6667, 0.2301], ["Ga", 0.8333, 0.1667, 0.2301], ["N", 0.1667, 0.6667, 0.2443], ["N", 0.3333, 1.0, 0.2443], ["N", 0.1667, 0.1667, 0.2443], ["N", 0.3333, 0.5, 0.2443], ["N", 0.5, 0.8333, 0.2443], ["N", 0.5, 0.3333, 0.2443], ["N", 0.6667, 0.6667, 0.2443], ["N", 0.8333, 1.0, 0.2443], ["N", 0.6667, 0.1667, 0.2443], ["N", 0.8333, 0.5, 0.2443], ["N", 0.0, 0.8333, 0.2443], ["N", 1.0, 0.3333, 0.2443], ["H", 0.3333, 1.0, 0.2669], ["H", 0.1667, 0.1667, 0.2669], ["H", 0.3333, 0.5, 0.2669], ["H", 0.5, 0.8333, 0.2669], ["H", 0.6667, 0.6667, 0.2669], ["H", 0.6667, 0.1667, 0.2669], ["H", 0.8333, 0.5, 0.2669], ["H", 0.0, 0.8333, 0.2669], ["H", 1.0, 0.3333, 0.2669], ["O", 0.4145, 0.0171, 0.6889], ["Be", 0.1091, 0.9223, 0.6779], ["Be", 0.7351, 0.7831, 0.7414], ["O", 0.8657, 0.2631, 0.6572], ["O", 0.0968, 0.8971, 0.8553], ["Be", 0.3231, 0.6886, 0.8639], ["Be", 0.6688, 0.9247, 0.7967], ["Be", 0.7549, 0.7315, 0.8874], ["O", 0.9935, 0.5291, 0.964], ["O", 0.8325, 0.4672, 0.8712], ["O", 0.4462, 0.4549, 0.729], ["Be", 0.7596, 0.5651, 0.859], ["Be", 0.8724, 0.5636, 0.8989], ["Be", 0.0903, 0.765, 0.7248], ["Be", 0.719, 0.9522, 0.7221], ["O", 0.5063, 0.6146, 0.8263], ["Be", 0.6283, 0.3413, 0.9309], ["O", 0.04, 0.3793, 0.9248], ["Be", 0.1547, 0.6651, 0.823], ["Be", 0.3802, 0.1404, 0.6878], ["O", 0.073, 0.0214, 0.6614], ["Be", 0.3681, 0.1718, 0.9287], ["Be", 0.7824, 0.3307, 0.6733], ["O", 0.3628, 0.2043, 0.657], ["Be", 0.193, 0.2104, 0.7688], ["O", 0.0855, 0.1019, 0.7935], ["Be", 0.8114, 0.825, 0.8302], ["Be", 0.5022, 0.5482, 0.7975], ["Be", 0.7087, 0.3568, 0.8514], ["O", 0.2195, 0.3604, 0.7659], ["Be", 0.8324, 0.1844, 0.7669], ["Be", 0.0962, 0.5083, 0.9456], ["Be", 0.7197, 0.2204, 0.8069], ["Be", 0.7667, 0.7878, 0.677], ["O", 0.8771, 0.6911, 0.9588], ["Be", 0.0556, 0.557, 0.6869], ["O", 0.1771, 0.8477, 0.6618], ["O", 0.7293, 0.4919, 0.9184], ["O", 0.7566, 0.7579, 0.9223], ["Be", 0.5371, 0.6336, 0.8586], ["O", 0.2583, 0.1767, 0.7024], ["Be", 0.9339, 0.4438, 0.849], ["Be", 0.9378, 0.8434, 0.724], ["O", 0.9858, 0.9816, 0.961], ["O", 0.4265, 0.6043, 0.7771], ["O", 0.4777, 0.7256, 0.8709], ["O", 0.4885, 0.7453, 0.9273], ["O", 0.5026, 0.8398, 0.7972], ["Be", 0.5138, 0.9838, 0.7882], ["O", 0.4998, 0.2768, 0.7042], ["O", 0.7934, 0.1043, 0.8814], ["Be", 0.2452, 0.8683, 0.7823], ["O", 0.7833, 0.2738, 0.8375], ["Be", 0.8136, 0.5914, 0.7469], ["Be", 0.7297, 0.6055, 0.9396], ["Be", 0.8667, 0.5776, 0.8102], ["O", 0.2333, 0.5855, 0.8973], ["Be", 0.089, 0.4305, 0.8936], ["Be", 0.9999, 0.0218, 0.7667], ["O", 0.9927, 0.2928, 0.7064], ["O", 0.0278, 0.6343, 0.9137], ["Be", 0.499, 0.0416, 0.9277], ["O", 0.6262, 0.8308, 0.7464], ["Be", 0.3834, 0.2832, 0.7247], ["Be", 0.38, 0.9634, 0.8857], ["Be", 0.4483, 0.1861, 0.8461], ["O", 0.156, 0.8162, 0.9582], ["Be", 0.1887, 0.9276, 0.9334], ["Be", 0.5498, 0.8695, 0.9511], ["O", 0.8337, 0.3094, 0.7505], ["O", 0.8272, 0.0946, 0.7362], ["Be", 0.0307, 0.3297, 0.6726], ["Be", 0.6255, 0.7237, 0.9431], ["O", 0.3778, 0.7591, 0.7421], ["O", 0.8344, 0.6984, 0.6651], ["O", 0.9132, 0.6848, 0.7207], ["Be", 0.8684, 0.6148, 0.689], ["O", 0.0531, 0.8977, 0.9157], ["O", 0.8394, 0.1932, 0.9604], ["O", 0.0704, 0.1166, 0.7395], ["O", 0.6969, 0.2175, 0.7028], ["O", 0.8823, 0.5553, 0.7748], ["O", 0.6193, 0.5711, 0.8756], ["O", 0.3911, 0.0026, 0.78], ["O", 0.5855, 0.5752, 0.9578], ["Be", 0.5155, 0.8199, 0.8965], ["Be", 0.4143, 0.6768, 0.8128], ["O", 0.5944, 0.9356, 0.7007], ["Be", 0.5193, 0.3413, 0.6701], ["Be", 0.5667, 0.4068, 0.891], ["Be", 0.8199, 0.7757, 0.7842], ["O", 0.4023, 0.8071, 0.6573], ["Be", 0.8319, 0.0125, 0.8621], ["O", 0.109, 0.253, 0.962], ["Be", 0.4786, 0.7553, 0.7657], ["Be", 0.5365, 0.8063, 0.6751], ["O", 0.7198, 0.4878, 0.827], ["O", 0.662, 0.2968, 0.7891], ["O", 0.3466, 0.0228, 0.918], ["Be", 0.3186, 0.8676, 0.6749], ["Be", 0.886, 0.2244, 0.8558], ["O", 0.4342, 0.222, 0.8141], ["Be", 0.6712, 0.1019, 0.8952], ["O", 0.9099, 0.8716, 0.7579], ["O", 0.6669, 0.3103, 0.9628], ["Be", 0.4955, 0.7858, 0.7205], ["O", 0.5245, 0.4389, 0.7833], ["O", 0.0135, 0.3775, 0.8648], ["O", 0.6902, 0.4346, 0.7386], ["O", 0.7822, 0.8532, 0.8621], ["O", 0.891, 0.4915, 0.6847], ["Be", 0.6418, 0.313, 0.7166], ["O", 0.6867, 0.0769, 0.7903], ["O", 0.5055, 0.9759, 0.9586], ["O", 0.672, 0.8242, 0.6586], ["O", 0.4809, 0.6759, 0.6969], ["Be", 0.7329, 0.2312, 0.9484], ["Be", 0.9842, 0.1729, 0.7245], ["O", 0.2568, 0.5923, 0.9569], ["Be", 0.1612, 0.6814, 0.8967], ["O", 0.1493, 0.6769, 0.7087], ["O", 0.97, 0.2544, 0.7866], ["O", 0.2617, 0.7993, 0.8756], ["Be", 0.767, 0.3858, 0.7648], ["O", 0.1236, 0.5363, 0.7627], ["Be", 0.0126, 0.669, 0.9486], ["Be", 0.2409, 0.9042, 0.849], ["Be", 0.3893, 0.1451, 0.7838], ["O", 0.7129, 0.6509, 0.758], ["O", 0.6484, 0.1893, 0.9192], ["O", 0.8744, 0.6972, 0.8794], ["O", 0.1397, 0.7666, 0.7589], ["Be", 0.0468, 0.8248, 0.8259], ["Be", 0.3603, 0.4752, 0.7562], ["Be", 0.8398, 0.2469, 0.7205], ["Be", 0.4733, 0.5364, 0.696], ["O", 0.1027, 0.9163, 0.7135], ["O", 0.8945, 0.7513, 0.8137], ["Be", 0.987, 0.2599, 0.9464], ["Be", 0.0387, 0.6058, 0.7692], ["O", 0.4804, 0.3125, 0.9191], ["O", 0.102, 0.5008, 0.6601], ["O", 0.143, 0.2854, 0.6605], ["Be", 0.9224, 0.8475, 0.9389], ["Be", 0.5795, 0.3638, 0.8046], ["Be", 0.9983, 0.1613, 0.8088], ["Be", 0.5876, 0.4905, 0.7522], ["O", 0.3818, 0.0351, 0.8564], ["Be", 0.5682, 0.0604, 0.6974], ["O", 0.8029, 0.8474, 0.7091], ["Be", 0.0147, 0.8377, 0.8838], ["Be", 0.1215, 0.1223, 0.9558], ["O", 0.5218, 0.9622, 0.8983], ["O", 0.3124, 0.1752, 0.7555], ["O", 0.6527, 0.3371, 0.6584], ["O", 0.9972, 0.5678, 0.8252], ["Be", 0.0969, 0.3883, 0.7716], ["Be", 0.1798, 0.0767, 0.7276], ["Be", 0.2185, 0.6675, 0.7399], ["O", 0.9221, 0.1184, 0.8381], ["O", 0.1857, 0.8225, 0.815], ["Be", 0.3301, 0.6297, 0.9269], ["O", 0.5084, 0.4802, 0.6666], ["O", 0.7597, 0.8612, 0.802], ["O", 0.5624, 0.3031, 0.8659], ["Be", 0.196, 0.182, 0.6707], ["O", 0.2697, 0.1341, 0.9571], ["O", 0.2794, 0.6479, 0.8307], ["O", 0.6643, 0.852, 0.9642]]}, "structure_after_r2scan": {"lattice_angstrom": [[9.567, 5.524, 0.0], [-9.567, 5.524, 0.0], [0.0, 0.0, 45.15]], "sites_fractional": [["Ga", 0.0112, 0.4958, 0.624], ["Ga", 0.1631, 0.8324, 0.6206], ["Ga", 0.0099, 0.0056, 0.6219], ["Ga", 0.1673, 0.3322, 0.6219], ["Ga", 0.3367, 0.6797, 0.6233], ["Ga", 0.3397, 0.1711, 0.6174], ["Ga", 0.5014, 0.5022, 0.6249], ["Ga", 0.6728, 0.8347, 0.6189], ["Ga", 0.4995, 0.9936, 0.6156], ["Ga", 0.6666, 0.3353, 0.6188], ["Ga", 0.8338, 0.6667, 0.6236], ["Ga", 0.8376, 0.1761, 0.6211], ["N", 0.1691, 0.6695, 0.6075], ["N", 0.3342, 0.9982, 0.6067], ["N", 0.1717, 0.1691, 0.6054], ["N", 0.3364, 0.5076, 0.6107], ["N", 0.5068, 0.833, 0.6046], ["N", 0.5036, 0.3422, 0.6055], ["N", 0.6682, 0.6631, 0.6077], ["N", 0.841, 0.0069, 0.6086], ["N", 0.6646, 0.1645, 0.6063], ["N", 0.843, 0.5033, 0.6094], ["N", 0.9974, 0.8326, 0.6074], ["N", 0.0062, 0.335, 0.6053], ["Ga", 0.1667, 0.6661, 0.5645], ["Ga", 0.3324, 0.9995, 0.563], ["Ga", 0.1662, 0.1673, 0.5633], ["Ga", 0.3341, 0.5011, 0.5657], ["Ga", 0.5004, 0.8318, 0.5624], ["Ga", 0.5007, 0.3358, 0.5633], ["Ga", 0.6665, 0.6644, 0.5645], ["Ga", 0.8354, 0.0019, 0.5646], ["Ga", 0.6674, 0.167, 0.5631], ["Ga", 0.8366, 0.5021, 0.5652], ["Ga", 0.9988, 0.8329, 0.5643], ["Ga", 0.0014, 0.3343, 0.5636], ["N", 0.0, 0.5, 0.5497], ["N", 0.1667, 0.8333, 0.5497], ["N", 0.0, 0.0, 0.5497], ["N", 0.1667, 0.3333, 0.5497], ["N", 0.3333, 0.6667, 0.5497], ["N", 0.3333, 0.1667, 0.5497], ["N", 0.5, 0.5, 0.5497], ["N", 0.6667, 0.8333, 0.5497], ["N", 0.5, 0.0, 0.5497], ["N", 0.6667, 0.3333, 0.5497], ["N", 0.8333, 0.6667, 0.5497], ["N", 0.8333, 0.1667, 0.5497], ["Ga", 0.0, 0.5, 0.5064], ["Ga", 0.1667, 0.8333, 0.5064], ["Ga", 0.0, 0.0, 0.5064], ["Ga", 0.1667, 0.3333, 0.5064], ["Ga", 0.3333, 0.6667, 0.5064], ["Ga", 0.3333, 0.1667, 0.5064], ["Ga", 0.5, 0.5, 0.5064], ["Ga", 0.6667, 0.8333, 0.5064], ["Ga", 0.5, 0.0, 0.5064], ["Ga", 0.6667, 0.3333, 0.5064], ["Ga", 0.8333, 0.6667, 0.5064], ["Ga", 0.8333, 0.1667, 0.5064], ["N", 0.1667, 0.6667, 0.4922], ["N", 0.3333, 1.0, 0.4922], ["N", 0.1667, 0.1667, 0.4922], ["N", 0.3333, 0.5, 0.4922], ["N", 0.5, 0.8333, 0.4922], ["N", 0.5, 0.3333, 0.4922], ["N", 0.6667, 0.6667, 0.4922], ["N", 0.8333, 1.0, 0.4922], ["N", 0.6667, 0.1667, 0.4922], ["N", 0.8333, 0.5, 0.4922], ["N", 0.0, 0.8333, 0.4922], ["N", 1.0, 0.3333, 0.4922], ["Ga", 0.1667, 0.6667, 0.4489], ["Ga", 0.3333, 1.0, 0.4489], ["Ga", 0.1667, 0.1667, 0.4489], ["Ga", 0.3333, 0.5, 0.4489], ["Ga", 0.5, 0.8333, 0.4489], ["Ga", 0.5, 0.3333, 0.4489], ["Ga", 0.6667, 0.6667, 0.4489], ["Ga", 0.8333, 1.0, 0.4489], ["Ga", 0.6667, 0.1667, 0.4489], ["Ga", 0.8333, 0.5, 0.4489], ["Ga", 0.0, 0.8333, 0.4489], ["Ga", 1.0, 0.3333, 0.4489], ["N", 0.0, 0.5, 0.4347], ["N", 0.1667, 0.8333, 0.4347], ["N", 0.0, 0.0, 0.4347], ["N", 0.1667, 0.3333, 0.4347], ["N", 0.3333, 0.6667, 0.4347], ["N", 0.3333, 0.1667, 0.4347], ["N", 0.5, 0.5, 0.4347], ["N", 0.6667, 0.8333, 0.4347], ["N", 0.5, 0.0, 0.4347], ["N", 0.6667, 0.3333, 0.4347], ["N", 0.8333, 0.6667, 0.4347], ["N", 0.8333, 0.1667, 0.4347], ["Ga", 0.0, 0.5, 0.3913], ["Ga", 0.1667, 0.8333, 0.3913], ["Ga", 0.0, 0.0, 0.3913], ["Ga", 0.1667, 0.3333, 0.3913], ["Ga", 0.3333, 0.6667, 0.3913], ["Ga", 0.3333, 0.1667, 0.3913], ["Ga", 0.5, 0.5, 0.3913], ["Ga", 0.6667, 0.8333, 0.3913], ["Ga", 0.5, 0.0, 0.3913], ["Ga", 0.6667, 0.3333, 0.3913], ["Ga", 0.8333, 0.6667, 0.3913], ["Ga", 0.8333, 0.1667, 0.3913], ["N", 0.1667, 0.6667, 0.3772], ["N", 0.3333, 1.0, 0.3772], ["N", 0.1667, 0.1667, 0.3772], ["N", 0.3333, 0.5, 0.3772], ["N", 0.5, 0.8333, 0.3772], ["N", 0.5, 0.3333, 0.3772], ["N", 0.6667, 0.6667, 0.3772], ["N", 0.8333, 1.0, 0.3772], ["N", 0.6667, 0.1667, 0.3772], ["N", 0.8333, 0.5, 0.3772], ["N", 0.0, 0.8333, 0.3772], ["N", 1.0, 0.3333, 0.3772], ["H", 0.3333, 1.0, 0.3546], ["H", 0.1667, 0.1667, 0.3546], ["H", 0.3333, 0.5, 0.3546], ["H", 0.5, 0.8333, 0.3546], ["H", 0.6667, 0.6667, 0.3546], ["H", 0.6667, 0.1667, 0.3546], ["H", 0.8333, 0.5, 0.3546], ["H", 0.0, 0.8333, 0.3546], ["H", 1.0, 0.3333, 0.3546], ["Ga", 0.9928, 0.5012, 0.0037], ["Ga", 0.1659, 0.8331, 0.9988], ["Ga", 0.9897, 0.9913, 0.002], ["Ga", 0.1598, 0.3252, 0.0004], ["Ga", 0.3149, 0.652, 0.9976], ["Ga", 0.3264, 0.1653, 0.9987], ["Ga", 0.5111, 0.5105, 0.9967], ["Ga", 0.6639, 0.8343, 0.0037], ["Ga", 0.496, 0.9956, 0.9996], ["Ga", 0.6609, 0.33, 0.0022], ["Ga", 0.837, 0.6701, 0.0008], ["Ga", 0.8304, 0.1675, 0.0015], ["N", 0.1648, 0.6681, 0.0151], ["N", 0.3325, 0.0018, 0.0127], ["N", 0.1613, 0.1605, 0.015], ["N", 0.3332, 0.4953, 0.0114], ["N", 0.4863, 0.8231, 0.0136], ["N", 0.4931, 0.3348, 0.0125], ["N", 0.6712, 0.6706, 0.0154], ["N", 0.8305, 0.0025, 0.0157], ["N", 0.6609, 0.1612, 0.0151], ["N", 0.8242, 0.4986, 0.0157], ["N", 0.0022, 0.8328, 0.0155], ["N", 0.999, 0.3351, 0.0151], ["Ga", 0.1679, 0.6681, 0.0577], ["Ga", 0.333, 0.0003, 0.0566], ["Ga", 0.1664, 0.1658, 0.0577], ["Ga", 0.3342, 0.4999, 0.0561], ["Ga", 0.4967, 0.8315, 0.0571], ["Ga", 0.4981, 0.3339, 0.0566], ["Ga", 0.6674, 0.6664, 0.0579], ["Ga", 0.8336, 0.0008, 0.0584], ["Ga", 0.6657, 0.1654, 0.0579], ["Ga", 0.8319, 0.5003, 0.0583], ["Ga", 0.0007, 0.833, 0.0579], ["Ga", 0.0003, 0.3334, 0.058], ["N", 0.0, 0.5, 0.0717], ["N", 0.1667, 0.8333, 0.0717], ["N", 0.0, 0.0, 0.0717], ["N", 0.1667, 0.3333, 0.0717], ["N", 0.3333, 0.6667, 0.0717], ["N", 0.3333, 0.1667, 0.0717], ["N", 0.5, 0.5, 0.0717], ["N", 0.6667, 0.8333, 0.0717], ["N", 0.5, 0.0, 0.0717], ["N", 0.6667, 0.3333, 0.0717], ["N", 0.8333, 0.6667, 0.0717], ["N", 0.8333, 0.1667, 0.0717], ["Ga", 0.0, 0.5, 0.115], ["Ga", 0.1667, 0.8333, 0.115], ["Ga", 0.0, 0.0, 0.115], ["Ga", 0.1667, 0.3333, 0.115], ["Ga", 0.3333, 0.6667, 0.115], ["Ga", 0.3333, 0.1667, 0.115], ["Ga", 0.5, 0.5, 0.115], ["Ga", 0.6667, 0.8333, 0.115], ["Ga", 0.5, 0.0, 0.115], ["Ga", 0.6667, 0.3333, 0.115], ["Ga", 0.8333, 0.6667, 0.115], ["Ga", 0.8333, 0.1667, 0.115], ["N", 0.1667, 0.6667, 0.1292], ["N", 0.3333, 1.0, 0.1292], ["N", 0.1667, 0.1667, 0.1292], ["N", 0.3333, 0.5, 0.1292], ["N", 0.5, 0.8333, 0.1292], ["N", 0.5, 0.3333, 0.1292], ["N", 0.6667, 0.6667, 0.1292], ["N", 0.8333, 1.0, 0.1292], ["N", 0.6667, 0.1667, 0.1292], ["N", 0.8333, 0.5, 0.1292], ["N", 0.0, 0.8333, 0.1292], ["N", 1.0, 0.3333, 0.1292], ["Ga", 0.1667, 0.6667, 0.1726], ["Ga", 0.3333, 1.0, 0.1726], ["Ga", 0.1667, 0.1667, 0.1726], ["Ga", 0.3333, 0.5, 0.1726], ["Ga", 0.5, 0.8333, 0.1726], ["Ga", 0.5, 0.3333, 0.1726], ["Ga", 0.6667, 0.6667, 0.1726], ["Ga", 0.8333, 1.0, 0.1726], ["Ga", 0.6667, 0.1667, 0.1726], ["Ga", 0.8333, 0.5, 0.1726], ["Ga", 0.0, 0.8333, 0.1726], ["Ga", 1.0, 0.3333, 0.1726], ["N", 0.0, 0.5, 0.1867], ["N", 0.1667, 0.8333, 0.1867], ["N", 0.0, 0.0, 0.1867], ["N", 0.1667, 0.3333, 0.1867], ["N", 0.3333, 0.6667, 0.1867], ["N", 0.3333, 0.1667, 0.1867], ["N", 0.5, 0.5, 0.1867], ["N", 0.6667, 0.8333, 0.1867], ["N", 0.5, 0.0, 0.1867], ["N", 0.6667, 0.3333, 0.1867], ["N", 0.8333, 0.6667, 0.1867], ["N", 0.8333, 0.1667, 0.1867], ["Ga", 0.0, 0.5, 0.2301], ["Ga", 0.1667, 0.8333, 0.2301], ["Ga", 0.0, 0.0, 0.2301], ["Ga", 0.1667, 0.3333, 0.2301], ["Ga", 0.3333, 0.6667, 0.2301], ["Ga", 0.3333, 0.1667, 0.2301], ["Ga", 0.5, 0.5, 0.2301], ["Ga", 0.6667, 0.8333, 0.2301], ["Ga", 0.5, 0.0, 0.2301], ["Ga", 0.6667, 0.3333, 0.2301], ["Ga", 0.8333, 0.6667, 0.2301], ["Ga", 0.8333, 0.1667, 0.2301], ["N", 0.1667, 0.6667, 0.2443], ["N", 0.3333, 1.0, 0.2443], ["N", 0.1667, 0.1667, 0.2443], ["N", 0.3333, 0.5, 0.2443], ["N", 0.5, 0.8333, 0.2443], ["N", 0.5, 0.3333, 0.2443], ["N", 0.6667, 0.6667, 0.2443], ["N", 0.8333, 1.0, 0.2443], ["N", 0.6667, 0.1667, 0.2443], ["N", 0.8333, 0.5, 0.2443], ["N", 0.0, 0.8333, 0.2443], ["N", 1.0, 0.3333, 0.2443], ["H", 0.3333, 1.0, 0.2669], ["H", 0.1667, 0.1667, 0.2669], ["H", 0.3333, 0.5, 0.2669], ["H", 0.5, 0.8333, 0.2669], ["H", 0.6667, 0.6667, 0.2669], ["H", 0.6667, 0.1667, 0.2669], ["H", 0.8333, 0.5, 0.2669], ["H", 0.0, 0.8333, 0.2669], ["H", 1.0, 0.3333, 0.2669], ["O", 0.4029, 0.0112, 0.6882], ["Be", 0.0919, 0.9085, 0.6779], ["Be", 0.7131, 0.7678, 0.742], ["O", 0.8503, 0.25, 0.6577], ["O", 0.0825, 0.8855, 0.8553], ["Be", 0.3089, 0.672, 0.8645], ["Be", 0.6479, 0.908, 0.7975], ["Be", 0.7454, 0.7205, 0.8882], ["O", 0.9861, 0.5283, 0.9647], ["O", 0.8107, 0.4485, 0.8735], ["O", 0.4271, 0.4423, 0.7292], ["Be", 0.7464, 0.5496, 0.8607], ["Be", 0.8628, 0.5526, 0.9007], ["Be", 0.0693, 0.749, 0.7257], ["Be", 0.6987, 0.9397, 0.7234], ["O", 0.4844, 0.5923, 0.8273], ["Be", 0.616, 0.3597, 0.9341], ["O", 0.0288, 0.375, 0.9254], ["Be", 0.1348, 0.6449, 0.8239], ["Be", 0.3658, 0.1321, 0.6876], ["O", 0.0601, 0.0113, 0.6614], ["Be", 0.3637, 0.1683, 0.9289], ["Be", 0.7663, 0.3183, 0.6737], ["O", 0.3498, 0.1991, 0.6571], ["Be", 0.1742, 0.1966, 0.7685], ["O", 0.0686, 0.0889, 0.7934], ["Be", 0.7958, 0.8113, 0.8306], ["Be", 0.4808, 0.5288, 0.7981], ["Be", 0.689, 0.3399, 0.8526], ["O", 0.1978, 0.3455, 0.7653], ["Be", 0.8141, 0.1712, 0.7678], ["Be", 0.0859, 0.5073, 0.9453], ["Be", 0.7021, 0.2042, 0.8085], ["Be", 0.7538, 0.7795, 0.6775], ["O", 0.8782, 0.6984, 0.9599], ["Be", 0.0351, 0.5415, 0.6878], ["O", 0.1663, 0.8395, 0.6617], ["O", 0.7369, 0.4962, 0.9232], ["O", 0.7511, 0.7542, 0.9227], ["Be", 0.5211, 0.6162, 0.8592], ["O", 0.2415, 0.1628, 0.7024], ["Be", 0.9139, 0.4274, 0.8508], ["Be", 0.9181, 0.829, 0.7247], ["O", 0.9855, 0.9833, 0.9609], ["O", 0.406, 0.5867, 0.7778], ["O", 0.4646, 0.7115, 0.8709], ["O", 0.48, 0.7347, 0.9274], ["O", 0.481, 0.8221, 0.7981], ["Be", 0.4927, 0.9676, 0.7895], ["O", 0.4846, 0.2682, 0.7043], ["O", 0.7851, 0.0881, 0.8828], ["Be", 0.2249, 0.8518, 0.783], ["O", 0.765, 0.2566, 0.8394], ["Be", 0.7937, 0.577, 0.7479], ["Be", 0.7327, 0.6117, 0.9411], ["Be", 0.847, 0.5605, 0.8115], ["O", 0.2238, 0.5741, 0.8974], ["Be", 0.0773, 0.4201, 0.894], ["Be", 0.9815, 0.0076, 0.7669], ["O", 0.9748, 0.28, 0.7071], ["O", 0.0217, 0.6263, 0.9144], ["Be", 0.491, 0.0333, 0.9275], ["O", 0.6053, 0.8165, 0.7472], ["Be", 0.3654, 0.2707, 0.7249], ["Be", 0.3699, 0.9514, 0.885], ["Be", 0.4262, 0.1665, 0.845], ["O", 0.1525, 0.814, 0.9581], ["Be", 0.182, 0.9188, 0.9323], ["Be", 0.539, 0.8602, 0.9511], ["O", 0.8147, 0.2955, 0.7514], ["O", 0.8088, 0.0814, 0.737], ["Be", 0.0136, 0.3171, 0.6731], ["Be", 0.6187, 0.7185, 0.9431], ["O", 0.356, 0.7409, 0.7426], ["O", 0.8263, 0.6939, 0.6656], ["O", 0.892, 0.67, 0.7217], ["Be", 0.8509, 0.6033, 0.6896], ["O", 0.046, 0.8909, 0.9154], ["O", 0.8305, 0.1948, 0.9609], ["O", 0.0505, 0.1003, 0.7392], ["O", 0.6808, 0.2065, 0.7034], ["O", 0.8619, 0.5405, 0.7759], ["O", 0.603, 0.5537, 0.8769], ["O", 0.3704, 0.9863, 0.7806], ["O", 0.5834, 0.5722, 0.9585], ["Be", 0.5049, 0.8072, 0.8964], ["Be", 0.3942, 0.6574, 0.8138], ["O", 0.5769, 0.9244, 0.7017], ["Be", 0.5061, 0.3331, 0.6702], ["Be", 0.534, 0.3857, 0.8879], ["Be", 0.8009, 0.7611, 0.7848], ["O", 0.3933, 0.8007, 0.6574], ["Be", 0.8233, 0.9989, 0.863], ["O", 0.1018, 0.2519, 0.9623], ["Be", 0.4562, 0.7379, 0.7665], ["Be", 0.5237, 0.7979, 0.6755], ["O", 0.7032, 0.4736, 0.8287], ["O", 0.6456, 0.2821, 0.7909], ["O", 0.3391, 0.019, 0.9177], ["Be", 0.3109, 0.865, 0.6736], ["Be", 0.8732, 0.2097, 0.8571], ["O", 0.4101, 0.2051, 0.8136], ["Be", 0.6614, 0.0854, 0.8959], ["O", 0.892, 0.8572, 0.7586], ["O", 0.6423, 0.2958, 0.9628], ["Be", 0.4749, 0.771, 0.7212], ["O", 0.507, 0.4228, 0.7838], ["O", 0.9984, 0.3644, 0.8657], ["O", 0.671, 0.4196, 0.7397], ["O", 0.7705, 0.839, 0.8628], ["O", 0.8711, 0.4787, 0.685], ["Be", 0.6249, 0.3015, 0.7171], ["O", 0.666, 0.0604, 0.7915], ["O", 0.4929, 0.9647, 0.9585], ["O", 0.6597, 0.8166, 0.659], ["O", 0.4653, 0.6654, 0.697], ["Be", 0.7193, 0.226, 0.9478], ["Be", 0.9652, 0.1589, 0.7249], ["O", 0.2476, 0.5872, 0.9571], ["Be", 0.1521, 0.6707, 0.8969], ["O", 0.1242, 0.6569, 0.7102], ["O", 0.9504, 0.2402, 0.7878], ["O", 0.2488, 0.7871, 0.8758], ["Be", 0.748, 0.371, 0.766], ["O", 0.1041, 0.5231, 0.7646], ["Be", 0.0071, 0.6677, 0.9491], ["Be", 0.2243, 0.8872, 0.8491], ["Be", 0.3663, 0.128, 0.7836], ["O", 0.6927, 0.6367, 0.7587], ["O", 0.6388, 0.1716, 0.9191], ["O", 0.8628, 0.6837, 0.8801], ["O", 0.1178, 0.7526, 0.7597], ["Be", 0.029, 0.808, 0.8264], ["Be", 0.3389, 0.461, 0.7561], ["Be", 0.8217, 0.2344, 0.7214], ["Be", 0.4573, 0.5256, 0.6963], ["O", 0.0829, 0.9008, 0.7135], ["O", 0.8772, 0.7376, 0.8143], ["Be", 0.9777, 0.2572, 0.9471], ["Be", 0.0178, 0.5922, 0.7701], ["O", 0.4719, 0.3131, 0.9186], ["O", 0.0845, 0.4893, 0.661], ["O", 0.1279, 0.2752, 0.6607], ["Be", 0.9208, 0.8486, 0.9394], ["Be", 0.5584, 0.3456, 0.8052], ["Be", 0.9834, 0.1485, 0.8093], ["Be", 0.5683, 0.476, 0.7529], ["O", 0.367, 0.0175, 0.8553], ["Be", 0.5537, 0.0509, 0.6977], ["O", 0.7835, 0.8336, 0.71], ["Be", 0.0021, 0.827, 0.8839], ["Be", 0.1204, 0.1252, 0.9562], ["O", 0.5084, 0.9479, 0.8977], ["O", 0.2939, 0.1616, 0.7553], ["O", 0.6367, 0.323, 0.6583], ["O", 0.9769, 0.5512, 0.8271], ["Be", 0.0767, 0.3742, 0.7727], ["Be", 0.1603, 0.0614, 0.7272], ["Be", 0.1966, 0.6504, 0.7408], ["O", 0.9123, 0.106, 0.8392], ["O", 0.1666, 0.8023, 0.8156], ["Be", 0.3212, 0.6181, 0.9272], ["O", 0.4988, 0.4738, 0.6669], ["O", 0.7396, 0.8456, 0.8029], ["O", 0.5372, 0.284, 0.8649], ["Be", 0.1805, 0.1713, 0.6709], ["O", 0.2703, 0.1408, 0.9575], ["O", 0.2599, 0.628, 0.8318], ["O", 0.657, 0.8477, 0.9639]]}, "definitions": "The barrier for holes is the channel's valence edge less the insulator's, and that for electrons is the insulator's conduction edge less the channel's. By our own rule, the glass's valence edge passes over one filled level for every 20 anions, which in oxides usually puts it 0.2 to 0.7 eV under the highest, and with nitrogen can put it further. Its conduction edge passes over up to as many empty levels that are spread over fewer than ten atoms.", "run_times": ["r²SCAN and HSE06 on the channel's crystal (4 atoms): 11 s on 16 vCPUs (Intel Xeon).", "melt, quench and vibrations of the glass with PET-MAD, 6 runs (152 atoms): 3,662 to 5,825 s each on 4 vCPUs (AMD EPYC).", "r²SCAN relaxation of the glass in the DFT code, 6 runs (152 atoms): 61 to 230 s each on 16 vCPUs (AMD EPYC, Intel Xeon).", "levels of the glass in the DFT code, once with HSE06 and twice with dielectric-dependent PBE0, 6 runs (152 atoms): 126 to 235 s each on 16 vCPUs (AMD EPYC, Intel Xeon).", "melt and quench of the insulator on the channel with PET-MAD, 10 runs (337 atoms): 764 to 3,295 s each on 16 vCPUs (AMD EPYC, Intel Xeon).", "r²SCAN relaxation of the stack in the DFT code, 10 runs (427 atoms): 246 to 513 s each on 16 vCPUs (AMD EPYC, Intel Xeon)."]}